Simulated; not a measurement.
{"formula": "Sb2O3(TeO3)2", "space_group": "P2_1/c", "property": "orbital make-up of the electronic states", "method": {"name": "r²SCAN, with Löwdin's projections of the states", "program": "our DFT code", "known_error": "In our tests on 61 crystals, our DFT code and VASP agreed within 0.05 eV on a centre and 1 point on a share nine times in ten, but another choice of orbitals often changes a share by 10 to 60% of itself, and typically moves a centre by 0.1 eV, or by 0.3 for an early metal's d and 0.7 for a metal's p."}, "notes": ["Our DFT code projects the states on free atoms' orbitals, made orthogonal by Löwdin's method, and our own script averages over energy, so counts and shares are approximate.", "A shell's centre is the mean energy of the middle 80% of its filled states, over all its element's atoms, and its marks are the means around their 10% and 90% points. Its count includes its share of the bonds, so a formally empty shell has one too.", "What a shell has below the lowest energy that is counted, as in the 2s bands of N, O and F, is left out, so its count can be short.", "Energies are from the valence-band top, and states are counted down to −12 eV, or −17 for Sb 5s and Te 5s. A shell may have gaps between its marks, so its centre is a mean and needn't be a level. Weight in a distant band can pull a mark far out, and the centre too.", "The shares of the highest filled and the lowest empty state are means over any states that are degenerate with them. Those within 0.3 eV can differ, since a flatter band nearby can outweigh that state.", "The rest of the states lies in shells that aren't named, such as most elements' outer s, or in no orbital, as between the atoms.", "These states are calculated without spin–orbit coupling, which would split Sb 5p and Te 5p.", "The remaining notes are on the crystal's structure and ground state.", "The gap in r²SCAN is typically 20 to 30% too narrow, by our tests."], "structure": {"cell": {"a": 6.971, "b": 7.515, "c": 14.327, "beta": 103.94}, "sites": [["Sb", "4e", 0.0534, 0.2072, 0.9352], ["Sb", "4e", 0.376, 0.0076, 0.6046], ["Te", "4e", 0.1193, 0.6509, 0.821], ["Te", "4e", 0.4763, 0.0797, 0.8431], ["O", "2a", 0, 0, 0], ["O", "2d", 0.5, 0, 0.5], ["O", "4e", 0.084, 0.5932, 0.6894], ["O", "4e", 0.1079, 0.0874, 0.3559], ["O", "4e", 0.1941, 0.1975, 0.5586], ["O", "4e", 0.1956, 0.687, 0.0494], ["O", "4e", 0.2784, 0.0377, 0.7274], ["O", "4e", 0.3023, 0.079, 0.9245], ["O", "4e", 0.3983, 0.6738, 0.8327], ["O", "4e", 0.4538, 0.1752, 0.3175]], "relaxed_in": "r²SCAN", "starting_structure": "a calculated one from the Open Quantum Materials Database"}, "values": {"filled_shells": {"Sb 5s": {"electrons_per_atom": 0.6, "centre_eV": -8.4, "lower_mark_eV": -10.7, "upper_mark_eV": -4.8}, "Sb 5p": {"electrons_per_atom": 1.1, "centre_eV": -4.96, "lower_mark_eV": -7.9, "upper_mark_eV": -2.3}, "Te 5s": {"electrons_per_atom": 1.4, "centre_eV": -7.86, "lower_mark_eV": -10.6, "upper_mark_eV": -1.0}, "Te 5p": {"electrons_per_atom": 1.8, "centre_eV": -4.06, "lower_mark_eV": -6.3, "upper_mark_eV": -1.1}, "O 2p": {"electrons_per_atom": 5.0, "centre_eV": -2.37, "lower_mark_eV": -6.4, "upper_mark_eV": -0.5}}, "shares_within_0.3_eV_of_the_valence_band_top_percent": {"O 2p": 94, "Te 5p": 2, "Te 5s": 2, "the rest": 2}, "shares_within_0.3_eV_of_the_conduction_band_bottom_percent": {"Sb 5s": 34, "O 2p": 25, "Te 5p": 21, "Sb 5p": 2, "the rest": 17}, "shares_of_the_highest_filled_state_percent": {"O 2p": 95, "Te 5p": 2, "Te 5s": 1, "the rest": 2}, "shares_of_the_lowest_empty_state_percent": {"Sb 5s": 39, "O 2p": 25, "Te 5p": 17, "Sb 5p": 1, "the rest": 17}}, "ground_state": {"method": "r²SCAN", "program": "our DFT code", "energy_above_hull_meV_per_atom": 27, "magnetic_order": "none"}, "notes_on_the_results": {"notes": ["The remaining notes are on the crystal's structure and ground state.", "The crystal lies 27 meV per atom above another structure of this formula, one from the Materials Project in space group P2_1/c too but with its atoms arranged differently."]}, "run_times": {"this_property": ["Our DFT code, r²SCAN single point with density of states (52 atoms, 48 k-points, 256-point k-mesh for the density of states): 4.8 min on 16 vCPUs (Intel Xeon)."]}}